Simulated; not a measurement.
{"formula": "BaCa3Pd", "space_group": "I4mm", "property": "Bader charges", "method": {"name": "r²SCAN+rVV10, with Bader's analysis of the density", "program": "our DFT code", "known_error": "In our tests on over 100 crystals, our DFT code's and VASP's mean charges of an element differed by 0.01 e in the median, and by about 0.3 e at most, in perchlorates, where our DFT code's match a calculation with all the electrons."}, "notes": ["Sites are numbered by element in the order of the structure's list, and are given only where an element's atoms differ by 0.05 e or more.", "A Bader charge is not an oxidation state: in a salt it's usually smaller, and in an alloy it also counts how the atoms share the space.", "Our own script averages the atoms' charges, and gives any maximum of the density on a bond between two like atoms of a non-metal or metalloid to those atoms.", "Electrons between the atoms, as in an electride, count as an atom's unless the density has a maximum there."], "caution": "The crystal's structure or ground state is in some doubt; see the notes after the results.", "structure": {"cell": {"a": 5.784, "c": 11.698}, "sites": [["Ba", "2a", 0, 0, 0], ["Ca", "2a", 0, 0, 0.5022], ["Ca", "4b", 0, 0.5, 0.2503], ["Pd", "2a", 0, 0, 0.2633]], "relaxed_in": "r²SCAN+rVV10", "starting_structure": "a calculated one from the Open Quantum Materials Database"}, "values": {"mean_charges_e": {"Ba": 0.76, "Ca": 0.76, "Pd": -3.05}, "charges_of_unlike_sites_e": {"Ca1": 0.29, "Ca2": 1.0}, "mean_basin_volumes_Å3": {"Ba": 40.8, "Ca": 30.3, "Pd": 64.0}}, "ground_state": {"method": "r²SCAN+rVV10", "program": "our DFT code", "energy_above_hull_meV_per_atom": 44, "magnetic_order": "ferromagnetic", "kind_of_order_is_decided_in_this_method": false}, "notes_on_the_results": {"notes": ["The remaining notes are on the crystal's structure and ground state.", "The magnetic order is undecided, since no order with opposed spins was tried. DFT often gives a metal weak moments that the real one lacks, so this one's may not be real."]}, "run_times": {"this_property": ["Our DFT code, r²SCAN+rVV10 single point with Bader charges (5 atoms, 432 k-points, spin-polarised): 1.9 min on 4 vCPUs (Intel Xeon)."]}}